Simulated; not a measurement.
{"formula": "LiInSi2O6", "space_group": "C2/c", "property": "electric field gradients and quadrupole couplings", "method": {"name": "r²SCAN", "program": "dft", "known_error": "In our tests on 74 crystals, 83 quadrupole couplings of various elements lay typically 10% from the measured ones, and within 25% four times in five, though small ones can be far off."}, "notes": ["The gradients are for atoms at rest. Vzz is the tensor's principal value of largest size. A coupling is the size of eQVzz/h, for the isotope's tabulated quadrupole moment Q (Stone, IAEA, INDC(NDS)-0833, 2021). A site's number counts its element's sites in the structure's order.", "Spin–orbit coupling is left out, which can move the gradients at and beside In. In our tests it moved some heavy elements' by next to nothing, and Bi's in Bi₂Se₃ by over half.", "The remaining notes are on the crystal's structure and ground state.", "The gap in r²SCAN is typically 20 to 30% too narrow, by our tests."], "values": {"sites": {"Li": {"Vzz_1e21_V_per_m2": -0.24, "asymmetry": 0.16, "isotope": "7Li", "quadrupole_coupling_size_MHz": 0.231, "highest_NQR_line_MHz": 0.116}, "In": {"Vzz_1e21_V_per_m2": -3.04, "asymmetry": 0.67, "Vzz_axis": "at 56° to its shortest bond (to O)", "isotope": "115In", "quadrupole_coupling_size_MHz": 56.7, "highest_NQR_line_MHz": 9.1}, "Si": {"Vzz_1e21_V_per_m2": -2.68, "asymmetry": 0.55}, "O1": {"Vzz_1e21_V_per_m2": -5.47, "asymmetry": 0.79, "isotope": "17O", "quadrupole_coupling_size_MHz": 3.39, "highest_NQR_line_MHz": 0.927}, "O2": {"Vzz_1e21_V_per_m2": 6.97, "asymmetry": 0.29, "isotope": "17O", "quadrupole_coupling_size_MHz": 4.32, "highest_NQR_line_MHz": 1.27}, "O3": {"Vzz_1e21_V_per_m2": 9.15, "asymmetry": 0.12, "isotope": "17O", "quadrupole_coupling_size_MHz": 5.66, "highest_NQR_line_MHz": 1.69}}}, "structure": {"cell": {"a": 9.813, "b": 9.103, "c": 5.392, "beta": 110.57}, "sites": [["Li", "4e", 0, 0.242, 0.25], ["In", "4e", 0, 0.8918, 0.25], ["Si", "8f", 0.1979, 0.4151, 0.7192], ["O", "8f", 0.1229, 0.083, 0.1641], ["O", "8f", 0.1267, 0.2569, 0.6304], ["O", "8f", 0.1466, 0.4805, 0.9554]], "relaxed_in": "r²SCAN", "starting_structure": "a measured one from the Crystallography Open Database"}, "ground_state": {"method": "r²SCAN", "program": "dft", "energy_above_hull_meV_per_atom": 0, "magnetic_order": "none"}, "notes_on_the_results": {"notes": ["By Löwdin's projections, In's p orbital along the axis of Vzz holds 0.40 electrons, and the two across it 0.37 each on average. These counts move charge from anions to cations, so they compare only between sites with like neighbours, and to about 0.03 electron. In our tests an imbalance of under 0.2 electron followed the gradient poorly."]}, "run_times": {"this_property": ["r²SCAN single point with electric field gradients (20 atoms, 168 k-points): 5 s on 16 vCPUs (AMD EPYC).", "r²SCAN single point (20 atoms, 168 k-points): 9 s on 16 vCPUs (AMD EPYC).", "Together these used 3.7 vCPU-minutes."]}}